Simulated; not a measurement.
{"formula": "CrPSe3S", "space_group": "C2/m", "property": "relaxed structure and formation energy", "method": {"name": "r²SCAN+rVV10", "program": "dft", "known_error": "On layered crystals in our tests, it missed measured formation enthalpies by 0.08 eV per atom and volumes by 1.9% on average. Its competing phases and elements may have used any of our builds. Put on one zero, their energies agreed within 0.13 meV per atom in nine of ten, but about one magnetic run in fifty ended in another state."}, "notes": ["A learned potential took the relaxation's first steps, and DFT finished it. No distortion of lower symmetry was looked for, except any that an order of spins or orbitals brings, so the crystal may be unstable against one.", "The hull is built from a list of measured and predicted phases of these elements, in the same method. Most of those were relaxed by a learned potential and then loosely by DFT, which in a few left the potential's cell as it was.", "In our tests the cohesive energies of 22 transition metals missed by 0.4 eV per atom on average, and a compound carries its elements' errors in proportion.", "A label such as Se1 counts that element's sites, in the structure's order.", "Our list of phases has no other structure of this formula, so none was compared.", "Its gap is called direct or indirect in the zone of the magnetic cell, which is twice as large as the crystal's primitive cell and folds its bands.", "Without a U, the gap in r²SCAN+rVV10 of a compound with moments on an open d shell can be several times too narrow.", "r²SCAN+rVV10 can choose the wrong magnetic order, or give one to a crystal that really has none."], "structure": {"cell": {"a": 11.434, "b": 7.463, "c": 6.455, "beta": 90.91}, "sites": [["Cr", "4g", 0, 0.2415, 0], ["P", "4i", 0.2004, 0, 0.8383], ["Se", "4i", 0.3976, 0, 0.8061], ["Se", "8j", 0.1334, 0.2438, 0.6947], ["S", "4i", 0.1249, 0, 0.1314]], "relaxed_in": "r²SCAN+rVV10", "before_relaxation": {"source": "a calculated one from the Open Quantum Materials Database", "space_group": "C2/m", "cell": {"a": 11.468, "b": 7.524, "c": 6.903, "beta": 90.67}, "sites": [["Cr", "4g", 0, 0.2413, 0], ["P", "4i", 0.2003, 0, 0.8436], ["Se", "4i", 0.4008, 0, 0.817], ["Se", "8j", 0.1316, 0.2443, 0.7108], ["S", "4i", 0.124, 0, 0.1187]]}}, "values": {"formation_energy_eV_per_atom": -0.465, "energy_above_hull_meV_per_atom": 12, "cohesive_energy_eV_per_atom": 3.54, "band_gap_eV": 0.64, "gap_is_direct": true, "least_direct_gap_eV": 0.64, "density_g_per_cm3": 4.24, "volume_Å3_per_atom": 22.95, "magnetic_order": "antiferromagnetic", "kind_of_order_is_decided_in_this_method": true, "net_moment_μB_per_formula_unit": 0.0, "dimensions_of_bonding": 2, "is_polar": false, "nearest_neighbours_Å": {"P–S": 2.09, "P–Se": 2.18, "Cr–S": 2.44}, "neighbours": {"Cr": "2 S at 2.44 Å and 4 Se (2 at 2.51 and 2 at 2.57 Å) [CrS₂Se₄ octahedron, angles 83 to 97°]", "P": "1 S at 2.09 Å and 3 Se (2 at 2.18 and 1 at 2.27 Å)", "Se1": "1 P at 2.27 Å and 2 Cr at 2.57 Å", "Se2": "1 P at 2.18 Å and 1 Cr at 2.51 Å (P–Se–Cr 83°)", "S": "1 P at 2.09 Å and 2 Cr at 2.44 Å"}, "shortest_distances_of_other_pairs_Å": {"Cr–Cr": 3.61}, "lowest_mixture_of_other_formulas": [{"formula": "CrPSe4", "space_group": "C2/m", "share_of_atoms": 0.5, "formation_energy_eV_per_atom": -0.424, "structure_is_by_analogy": true}, {"formula": "CrPSe2S2", "space_group": "C2/m", "share_of_atoms": 0.5, "formation_energy_eV_per_atom": -0.53, "structure_is_from": "OQMD"}], "energy_above_that_mixture_meV_per_atom": 12}, "notes_on_the_results": {"notes": ["Through its 4 Se and 2 S, Cr shares edges with 2 Cr and 2 P, and corners with 2 P. Through its 3 Se and 1 S, P shares edges with 2 Cr, and corners with 2 Cr.", "The strongest bonds, judged by their lengths, form layers, and the shortest contact between those is Se–Se at 3.69 Å.", "The formation energy is relative to antiferromagnetic bcc Cr, black P (measured enthalpies usually start from red P or else from white P, which lies higher), trigonal Se and orthorhombic S₈."]}, "run_times": {"relaxation_and_ground_state": ["The learned potential PET-OMat, first guess at the structure, which DFT may not use (12 atoms): 10 s on 4 vCPUs (Intel Xeon).", "r²SCAN+rVV10 single point, 2 runs (12 atoms): 11 s (72 k-points, light settings) and 18 s (36 k-points, spin-polarised) on 4 vCPUs (AMD EPYC).", "r²SCAN+rVV10 single point, 16 runs (spin-polarised): from 6 s (12 atoms, 72 k-points, light settings) to 20 s (12 atoms, 192 k-points) on 16 vCPUs (AMD EPYC), summing to 3.4 min.", "r²SCAN+rVV10 relaxation, 5 runs (spin-polarised): from 11 s (12 atoms, 72 k-points, 2 steps) to 29 s (12 atoms, 60 k-points, 9 steps) on 16 vCPUs (AMD EPYC), summing to 1.8 min.", "r²SCAN+rVV10 single point with band energies, 2 runs (24 atoms, 80 k-points, spin-polarised): 33 s (bands at 18 k-points) and 82 s (bands at 104 k-points) on 16 vCPUs (AMD EPYC).", "Together these used 1.9 vCPU-hours."]}}